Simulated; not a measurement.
{"fragment": "CH3CH2CH3", "formula": "C3H8", "face": "Ru(10-15)", "about": "Part of a network of reactions for the thermal atomic layer deposition of Ru on itself. The slab was cut from the crystal at rev-vdW-DF2's lattice (a = 2.711, c = 4.276 Å), and is 7.2 Å thick, with its lowest 50% of atoms held. It has narrow (0001) terraces, between steps of both close-packed sorts. In rev-vdW-DF2's tests of this slab with Cl, CO and an adatom, a finer k-mesh than the energies' moved an energy of adsorption by up to 0.01 eV (0.6%), a wider cell (where the site was the same) by 0.01 eV (0.6%), and more held layers by 0.13 eV (7.0%), where the percentages are of those energies' mean size.", "method": "Plane-wave PAW DFT. rev-vdW-DF2 made the structures and vibrations, from starts that learned potentials proposed, and r²SCAN+rVV10, optB88-vdW and RPBE are single points on those structures. optB88-vdW is close kin to rev-vdW-DF2, so their agreement shows little, and RPBE has no dispersion, so it binds large fragments too weakly. A star marks what is adsorbed. Each fragment is alone in its cell on a clean face, where a film that grows is crowded and rough. Energies are electronic, with no zero-point energy unless they say so. The slab is Ru80, with its lowest 40 atoms held, in a cell of 1.35 nm² by 25 Å, with a dipole correction. Its k-mesh is 2×2 shifted for structures and 3×3 for energies, which are extrapolated from a Gaussian smearing of 0.2 eV. Each energy had a search for lower electronic states. rev-vdW-DF2's also tested for a magnet, and the other methods have spin only where it found one. Free molecules and solids were relaxed in rev-vdW-DF2 too, in cells and meshes of their own, and each method has one cutoff for them and the slab. Atoms count as bonded within 1.22 times the sum of their covalent radii plus 0.1 Å, and hollows of different stacking aren't told apart. Wavenumbers are with the slab held still, so by the reduced mass the stretch of a bond to one of its atoms is too low, by up to about half where that atom is much the lighter.", "search": "The learned potential PET-MAD relaxed 112 starts, which were made by docking it at random sites. It then tried 64 changes to the lowest. Another learned potential relaxed 144 more starts. DFT relaxed 5 of the proposed structures.", "known_errors": ["Against 9 binding energies of H, O and small molecules on Ru, Rh and Ir, derived from measurements, the mean absolute error was 0.33 eV (29% of the mean size) in rev-vdW-DF2, 0.49 (43%) in r²SCAN+rVV10, 0.33 (29%) in optB88-vdW and 0.29 (25%) in RPBE. In rev-vdW-DF2, all of them were too strong. RPBE's error is mostly that of NH₃ and two alkanes, which it binds too weakly or not at all. In rev-vdW-DF2, 7 differences between them of over 0.2 eV (0.61 on average) were 25% off, and 100% had the right sign. So rev-vdW-DF2 missed our pass mark (0.2 eV and 25%, with differences under 50% off and 85% right in sign). Trends between faces are barely tested. No measured case had a halogen, a precursor or a large ligand, or was on Mo or a compound.", "A random 75 early fragments were searched again, about three times as hard and from another seed. In rev-vdW-DF2 that found a state over 0.1 eV lower (3% of a mean formation energy) in 6 of them, by at most 0.8 eV. The larger ones among them had had about 50 to 65 starts on PET-MAD, where later ones have 112."], "adsorption_energy_eV": {"reaction": "CH3CH2CH3(g) → CH3CH2CH3*", "rev-vdW-DF2": -0.67, "r²SCAN+rVV10": -0.92, "optB88-vdW": -0.67, "RPBE": 0.15, "range": "1.07 eV, 178% of their mean size (0.25 eV without RPBE)", "signs": "differ, but only by RPBE's"}, "formation_energy_eV": {"reaction": "3 CH4(g) → CH3CH2CH3* + 2 H2(g)", "rev-vdW-DF2": 0.67, "r²SCAN+rVV10": 0.59, "optB88-vdW": 0.66, "RPBE": 1.75, "range": "1.16 eV, 126% of their mean size (0.08 eV without RPBE)", "signs": "agree"}, "desorption": {"about": "Whole, by detailed balance with an ideal gas, assuming that every collision sticks with no barrier, on 15 sites a nm². It may react sooner. The adsorbate's atoms vibrate harmonically on a rigid slab, with imaginary modes and those under 50 cm⁻¹ raised to that, which understates the entropy of what is loosely bound.", "°C": [200, 300, 400], "rev-vdW-DF2_zero_point_change_on_adsorbing_eV": -0.02, "free_energy_of_adsorption_at_10_Pa_eV": {"rev-vdW-DF2": [0.48, 0.71, 0.95], "r²SCAN+rVV10": [0.22, 0.46, 0.69], "optB88-vdW": [0.47, 0.71, 0.94]}, "log10_rate_constant_per_s": {"rev-vdW-DF2": [9.1, 10.3, 11.1], "r²SCAN+rVV10": [6.5, 8.1, 9.2], "optB88-vdW": [9.1, 10.3, 11.1], "range": [2.6, 2.2, 1.9]}, "unbound_at_this_structure_or_too_weakly_bound_for_a_rate_in": ["RPBE"]}, "in_rev-vdW-DF2": {"bonded": "no bond to the slab", "bonds_to_the_slab_Å": "none, and the nearest contact is 2.11 Å", "own_bonds_Å": {"C1–C5": 1.53, "C5–C8": 1.53}, "bader_charge_e": 0.04, "bader_charges_e": {"C1": -0.04, "C5": 0.08, "C8": -0.04}, "work_function_eV": {"clean": 4.87, "with_it": 4.2}, "largest_move_of_a_slab_atom_Å": 0.03, "wavenumbers_cm-1": "29 63 73 129 145 177 316 331 391 767 855 863 922 1041 1086 1183 1264 1277 1306 1314 1396 1408 1437 1464 1475 2660 2662 2798 2801 2936 2972 3001 3002", "poses_and_their_eV_above_it_on_the_structures_mesh": [["no bond to the slab", 0.0], ["no bond to the slab", 0.1], ["no bond to the slab", 0.18]], "structure_Å": "C1 0.00 0.00 2.40; H2 -0.18 0.90 3.01; H3 1.02 0.15 1.94; H4 -0.81 -0.04 1.64; C5 0.01 -1.28 3.23; H6 -0.96 -1.38 3.75; H7 0.78 -1.20 4.02; C8 0.26 -2.54 2.40; H9 -0.54 -2.66 1.63; H10 0.26 -3.46 3.00; H11 1.29 -2.48 1.94"}, "run_times": ["a search for a fragment's poses with the learned potential PET-MAD (91 atoms): 554 s on 16 vCPUs (AMD EPYC).", "relaxations with a learned potential, and not DFT (91 atoms): 55 s on one shared H100.", "rev-vdW-DF2 relaxation of a slab, 6 runs (80 to 91 atoms): 45 to 861 s each on 16 vCPUs (AMD EPYC, Intel Xeon).", "rev-vdW-DF2 single point on a slab, with a search for lower electronic states, 3 runs (80 to 91 atoms): 31 to 1,455 s each on 16 vCPUs (AMD EPYC, Intel Xeon).", "r²SCAN+rVV10 single point on a slab, with a search for lower electronic states, 2 runs (80 to 91 atoms): 170 to 666 s each on 16 vCPUs (AMD EPYC, Intel Xeon).", "optB88-vdW single point on a slab, with a search for lower electronic states, 2 runs (80 to 91 atoms): 45 to 77 s each on 16 vCPUs (AMD EPYC).", "RPBE single point on a slab, with a search for lower electronic states, 2 runs (80 to 91 atoms): 39 to 125 s each on 16 vCPUs (AMD EPYC, Intel Xeon).", "rev-vdW-DF2 force constants of an adsorbate by finite differences in the DFT code, 2 runs (91 atoms): 777 to 888 s each on 16 vCPUs (AMD EPYC)."]}